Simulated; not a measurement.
{"formula": "CaInMo2O8", "space_group": "I-4", "property": "electronic permittivity and Born charges", "method": {"name": "HSE06 perturbation theory, with the ions held, on the structure from r²SCAN+U (U = 2.7 eV on Mo), in its magnetic order and averaged over that order's domains", "program": "dft", "known_error": "In our tests of HSE06 on 15 magnetic insulators, beside four in which it gave no value or didn't finish, the electronic permittivity was typically 6% from the measured one, and no crystal's mean error was much over 10%, except in two compounds of Eu, whose values were 20 and 51% too high, but no tested crystal had a moment on a 4d or 5d metal."}, "notes": ["The indices and the reflectance, at normal incidence, hold well below the gap and above the vibrations, and the polarisability is by Clausius and Mossotti's relation. A single permittivity is a mean over directions, and the single index and the reflectance follow from the mean electronic permittivity. The principal indices are listed lowest first, and the birefringence is their spread.", "Tensors have x along a and y in the plane of a and b, and a Born tensor is that of the atom at its site's listed position, with a row for each direction of the field. An element's sites are numbered in the structure's order.", "The structure's stability wasn't tested in HSE06.", "The remaining notes are on the crystal's structure and ground state.", "The gap in r²SCAN+U may be too narrow, but a U on Mo or W can also open a gap in a crystal that is really a metal.", "r²SCAN+U can choose the wrong magnetic order, or give one to a crystal that really has none.", "A U can give moments to a compound with one d electron that really has none, as it does the metal SrVO₃, and VO₂, whose ions really pair."], "caution": "The crystal's structure or ground state is in some doubt; see the notes after the results.", "structure": {"cell": {"a": 5.094, "c": 11.222}, "sites": [["Ca", "2a", 0, 0, 0], ["In", "2c", 0, 0.5, 0.25], ["Mo", "2b", 0, 0, 0.5], ["Mo", "2d", 0, 0.5, 0.75], ["O", "8g", 0.1682, 0.2413, 0.4142], ["O", "8g", 0.186, 0.7572, 0.8302]], "relaxed_in": "r²SCAN+U (U = 2.7 eV on Mo)", "starting_structure": "a calculated one from the Alexandria database"}, "values": {"electronic_permittivity": 4.86, "refractive_index": 2.2, "principal_refractive_indices": [2.111, 2.248, 2.248], "birefringence": 0.137, "reflectance_below_the_gap": 0.141, "electronic_polarisability_Å3_per_formula_unit": 19.6, "electronic_permittivity_tensor": [[5.05, 0, 0], [0, 5.05, 0], [0, 0, 4.46]], "born_charges_e": [{"site": "Ca", "mean": 2.78, "tensor": [[2.89, 0.1, 0], [-0.1, 2.89, 0], [0, 0, 2.57]]}, {"site": "In", "mean": 4.24, "tensor": [[4.5, 0.22, 0], [-0.22, 4.5, 0], [0, 0, 3.74]]}, {"site": "Mo1", "mean": 5.3, "tensor": [[5.18, -0.33, 0], [0.33, 5.18, 0], [0, 0, 5.54]]}, {"site": "Mo2", "mean": 5.12, "tensor": [[5.08, -0.22, 0], [0.22, 5.08, 0], [0, 0, 5.21]]}, {"site": "O1", "mean": -2.1, "tensor": [[-1.79, -0.86, 0.76], [-0.91, -2.35, 0.81], [0.66, 1.01, -2.15]]}, {"site": "O2", "mean": -2.26, "tensor": [[-2.2, -0.92, -0.74], [-0.99, -2.47, -0.51], [-0.67, -0.7, -2.12]]}]}, "ground_state": {"method": "r²SCAN+U", "program": "dft", "energy_above_hull_meV_per_atom": 60, "magnetic_order": "antiferromagnetic"}, "notes_on_the_results": {"notes": ["The remaining notes are on the crystal's structure and ground state.", "In a separate calculation of its elastic constants at 0 K, a strain lowered the structure's energy, so it came out mechanically unstable. These values are for it undistorted."]}, "run_times": {"this_property": ["HSE06 single point (24 atoms, 16 k-points, spin-polarised): 4.0 min on 16 vCPUs (Intel Xeon).", "HSE06 DFPT permittivity and Born charges with their ground state (24 atoms, 16 k-points, further k-points of its own for the field's response, spin-polarised): 16 min on 32 vCPUs (Intel Xeon).", "Together these used 9.4 vCPU-hours."]}}